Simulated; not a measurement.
{"material": "amorphous Ti₅₁Nb₃₅Ta₁₄ oxide", "nominal_atomic_percent": {"Nb": 10.79, "O": 69.18, "Ta": 4.31, "Ti": 15.72}, "how_its_cells_were_made": "The learned potential PET-MAD-S 1.6 cooled 6 melts of about 102 atoms (starting temperature 3300 to 3700 K) at 72 to 81 K/ps, with its pressure corrected to DFT's, to 45% of their starting temperature, and then to 300 K in a few ps. VASP, in r²SCAN+rVV10 without spin, then relaxed each glass's atoms and volume at 0 K. Springs kept the hot anions from pairing. So fast a quench leaves more disorder than a real glass has, and the composition may really crystallise or unmix.", "cell": "Number 5 of 6. One cell's values scatter about the glass's.", "atoms_in_the_cell": {"Nb": 10, "O": 67, "Ta": 4, "Ti": 16}, "structure": {"method": "A learned potential's quench, last relaxed in r²SCAN+rVV10 by our DFT code.", "cubic_cell_side_angstrom": 10.709, "positions_angstrom": {"Nb": [[4.5, 2.44, 5.13], [1.92, 3.36, 10.45], [9.66, 8.9, 2.43], [2.23, 0.25, 1.36], [0.47, 6.04, 3.04], [5.94, 5.54, 4.91], [8.9, 4.24, 1.03], [5.3, 10.15, 2.58], [5.21, 2.16, 0.3], [6.36, 9.04, 5.92]], "O": [[8.12, 7.96, 1.98], [10.06, 10.1, 6.46], [3.19, 3.54, 1.16], [9.58, 5.28, 2.53], [6.19, 9.31, 4.11], [9.45, 5.8, 10.57], [3.28, 3.6, 3.93], [5.85, 5.82, 8.2], [6.46, 6.3, 3.3], [7.77, 5.28, 5.54], [2.93, 1.33, 4.92], [1.41, 6.27, 4.7], [5.56, 8.65, 1.61], [5.76, 7.14, 5.86], [6.57, 0.71, 1.93], [4.42, 1.95, 6.98], [5.51, 1.17, 4.17], [0.33, 1.17, 4.76], [8.87, 8.1, 9.15], [10.65, 7.43, 7.09], [9.73, 9.77, 0.79], [0.05, 9.72, 8.74], [0.65, 5.16, 8.49], [4.79, 5.95, 1.18], [4.15, 0.61, 1.1], [1.85, 1.59, 2.66], [6.19, 8.67, 8.17], [9.8, 7.31, 4.25], [4.59, 4.42, 5.98], [1.99, 0.33, 7.33], [4.04, 5.91, 4.0], [3.41, 10.06, 3.08], [1.59, 9.22, 5.3], [8.68, 3.15, 10.11], [6.55, 6.92, 10.28], [1.86, 9.48, 0.22], [9.69, 2.67, 7.41], [3.05, 5.09, 9.69], [3.94, 7.38, 9.38], [7.62, 10.42, 6.3], [7.2, 3.04, 7.43], [7.36, 5.17, 1.2], [4.01, 10.59, 9.06], [8.05, 7.97, 6.61], [1.76, 3.63, 5.94], [8.39, 2.79, 2.22], [2.41, 8.41, 7.88], [6.5, 1.49, 9.91], [8.39, 2.17, 4.96], [0.39, 3.88, 0.5], [0.88, 10.03, 2.7], [1.58, 1.45, 0.09], [3.76, 2.3, 9.75], [8.51, 0.37, 8.72], [0.22, 7.6, 1.85], [0.86, 7.28, 9.75], [0.73, 4.05, 3.46], [4.58, 9.56, 6.44], [5.59, 3.93, 10.17], [8.57, 5.84, 7.92], [1.72, 2.77, 8.48], [2.13, 5.83, 2.06], [6.14, 3.54, 4.37], [10.08, 4.77, 6.08], [5.63, 3.11, 1.93], [9.02, 10.18, 3.76], [2.82, 6.05, 7.04]], "Ta": [[4.99, 5.64, 9.91], [9.41, 6.63, 5.97], [2.82, 5.2, 5.4], [4.24, 9.0, 8.24]], "Ti": [[3.19, 1.45, 8.19], [1.48, 2.63, 4.11], [0.49, 3.72, 7.35], [8.42, 3.54, 6.21], [7.17, 7.04, 8.5], [1.11, 9.51, 7.05], [3.66, 4.97, 2.3], [6.63, 6.93, 1.59], [2.26, 6.56, 8.71], [9.95, 6.41, 9.06], [9.3, 0.53, 5.16], [1.89, 10.54, 4.18], [0.25, 8.96, 10.35], [8.9, 9.59, 7.88], [6.86, 2.3, 3.04], [7.94, 2.12, 8.87]]}}, "density": {"method": "The volume that VASP's r²SCAN+rVV10 gave after the learned potential's quench.", "known_error": "It was 4% from the measured density (root mean square) in 45 oxide glasses and dense films.", "g_per_cm3": 4.72}, "thermal_conductivity": {"method": "Calculated by the harmonic theory of Allen and Feldman, in r²SCAN+rVV10 without spin, by our plane-wave PAW DFT code. That relaxed the cell's atoms again at its volume, to 0.003 eV/Å, and found its force constants by perturbation theory, at 500 eV and Γ. They were interpolated to 4×4×4 wavevectors, with the long-ranged forces of the Born charges. A mode's diffusivity sums its couplings to the others by the heat flux, and we gave that sum's delta function a Gaussian's standard deviation of 1.2 meV, which is four spacings of the lower half of the modes. The modes have Bose–Einstein statistics, and the structure is frozen at every temperature. Anharmonicity, the long free paths of sound waves, any electrons' heat and a film's interfaces are left out.", "known_error": "It usually reads low, and it failed its check on films. For about 55 bulk oxide glasses at room temperature, it gave a median 0.8 of the measured value, and 0.65 to 1.1 for eight in ten. About a quarter of those were measured as diffusivities, which we multiplied by our own heat capacities. For 19 oxide and nitride films the median was 0.8 too, but that range was 0.5 to 1.6, and it predicted the changes between one laboratory's films no better than assuming none. In–Zn and In–Ga–Zn oxides read 0.45 to 0.75, and no oxide of Hf or Zr could be checked. Other temperatures are nearly unchecked, and the cold values can be much lower still, as Si₃N₄'s was at 100 K.", "cautions": ["Some of these results are doubtful; see the notes after them."], "at_300_k_w_per_m_k": 0.867, "along_x_y_and_z_at_300_k_w_per_m_k": [0.845, 0.861, 0.895], "by_temperature_w_per_m_k": {"100 K": 0.41, "150 K": 0.584, "200 K": 0.71, "250 K": 0.801, "300 K": 0.867, "400 K": 0.953, "500 K": 1.0, "600 K": 1.03}, "notes_on_the_results": {"cautions": ["In this cell, some interpolated modes away from Γ are imaginary, and are left out."]}}, "dielectric_response": {"method": "Perturbation theory in r²SCAN+rVV10 by our DFT code, on a shifted 2×2×2 mesh, with the ions' part from the harmonic modes at Γ. One soft mode can dominate that part in a cell.", "known_error": "These weren't themselves checked against measurements. In 356 oxide cells both constants were a median 2% above those of a method in VASP, whose static constant erred by about 25% against measured oxides. That one was 1.6 to 1.8 times too high for five of nine films with much La or Zr, and only 0.4 to 0.6 of the four highest measured constants, those of Nb₂O₅, SrTa₂O₆, LaLuO₃ and a bismuth borate.", "electronic_dielectric_constant": 5.09, "static_dielectric_constant": 31.0, "mean_born_charges_e": {"Nb": 6.7, "O": -2.64, "Ta": 5.97, "Ti": 5.36}}, "run_times": ["r²SCAN+rVV10 relaxation, perturbation theory with a field and Allen–Feldman sums in our DFT code (97 atoms): 497 s on 16 vCPUs (AMD EPYC)."]}